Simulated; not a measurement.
{"formula": "NaLaZnTe3", "space_group": "Cmcm", "property": "Bader charges", "method": {"name": "r²SCAN+rVV10, with Bader's analysis of the density", "program": "our DFT code", "known_error": "In our tests on over 100 crystals, our DFT code's and VASP's mean charges of an element differed by 0.01 e in the median, and by about 0.3 e at most, in perchlorates, where our DFT code's match a calculation with all the electrons."}, "notes": ["A Bader charge is not an oxidation state: in a salt it's usually smaller, and in an alloy it also counts how the atoms share the space.", "Our own script averages the atoms' charges, and gives any maximum of the density on a bond between two like atoms of a non-metal or metalloid to those atoms.", "The values leave out spin–orbit coupling.", "The remaining notes are on the crystal's structure and ground state.", "The gap in r²SCAN+rVV10 is typically 20 to 30% too narrow, by our tests.", "With spin–orbit coupling a gap in r²SCAN+rVV10 is usually too narrow, so it needn't be nearer the real one than the gap without."], "values": {"mean_charges_e": {"Na": 0.87, "La": 1.73, "Zn": 0.48, "Te": -1.03}, "mean_basin_volumes_Å3": {"Na": 11.2, "La": 23.1, "Zn": 16.9, "Te": 47.3}}, "structure": {"cell": {"a": 4.42, "b": 14.428, "c": 12.11}, "sites": [["Na", "4c", 0, 0.2383, 0.25], ["La", "4a", 0, 0, 0], ["Zn", "4c", 0, 0.5315, 0.25], ["Te", "4c", 0, 0.9173, 0.25], ["Te", "8f", 0, 0.355, 0.5789]], "relaxed_in": "r²SCAN+rVV10", "starting_structure": "a calculated one from the Open Quantum Materials Database"}, "ground_state": {"method": "r²SCAN+rVV10", "program": "our DFT code", "energy_above_hull_meV_per_atom": 58, "magnetic_order": "none"}, "run_times": {"this_property": ["Our DFT code, r²SCAN+rVV10 single point with Bader charges (12 atoms, 120 k-points): 72 s on 4 vCPUs (Intel Xeon)."]}}